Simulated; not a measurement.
{"formula": "La2Mg4RuPt", "space_group": "Amm2", "property": "plasma frequency and Fermi velocity", "method": {"name": "r²SCAN", "program": "The DFT code and BoltzTraP2 26.3.1", "known_error": "In our tests on 28 metals, its plasma frequencies missed the measured ones by 13% in the median and were mostly too high, most of all in the magnets Fe and FeSn, at 1.7 and 2.6 times the measured."}, "notes": ["BoltzTraP2 interpolated the bands from 490 irreducible k-points. The sums over the Fermi surface are at 300 K, without spin–orbit coupling. The plasma frequency is Drude's, unscreened. All electrons are taken to have one mean free path λ, which isn't calculated. Correlations that make electrons heavier are left out."], "caution": "The crystal's structure or ground state is in some doubt; see the notes after the results.", "values": {"plasma_frequency_eV": 2.77, "rms_fermi_velocity_1e5_m_per_s": 3.33, "resistivity_times_mean_free_path_1e-16_ohm_m2": 24.0, "lowest_plasma_frequency_eV": 1.82, "highest_plasma_frequency_eV": 3.61, "resistivity_times_mean_free_path_along_best_axis_1e-16_ohm_m2": 13.9, "resistivity_times_mean_free_path_along_worst_axis_1e-16_ohm_m2": 46.2}, "structure": {"cell": {"a": 8.119, "b": 4.46, "c": 10.342}, "sites": [["La", "2a", 0, 0, 0], ["La", "2b", 0.5, 0, 0.1029], ["Mg", "4c", 0.1953, 0, 0.7019], ["Mg", "4c", 0.3015, 0, 0.383], ["Ru", "2a", 0, 0, 0.2312], ["Pt", "2b", 0.5, 0, 0.8222]], "relaxed_in": "r²SCAN", "starting_structure": "a calculated one from the Open Quantum Materials Database"}, "ground_state": {"method": "r²SCAN", "program": "dft", "energy_above_hull_meV_per_atom": 18, "magnetic_order": "none"}, "notes_on_the_results": {"notes": ["The plasma frequency is 3.61 eV along b, 2.57 along a and 1.82 along c, with a root mean square of 2.77. On their own k-mesh, these sums have 0.62 states per eV and atom at the Fermi level.", "The resistivity times λ is 13.9 × 10⁻¹⁶ Ω m² along b, 32.0 along a and 46.2 along c, with a harmonic mean of 24.0.", "The remaining notes are on the crystal's structure and ground state.", "The crystal's relaxation moved far from the starting structure."]}, "run_times": {"this_property": ["r²SCAN single point with band energies (8 atoms, 240 k-points, bands at 90 k-points): 36 s on 4 vCPUs (AMD EPYC).", "r²SCAN single point with band energies, 4 runs (8 atoms, 240 k-points): from 16 s (bands at 200 k-points) to 23 s (bands at 320 k-points) on 16 vCPUs (AMD EPYC), summing to 79 s.", "BoltzTraP2, band interpolation and Boltzmann transport, 3 runs (8 atoms): from 3 s (4 bands, 90 irreducible k-points) to 4 s (5 bands, 490 irreducible k-points) on 4 vCPUs (AMD EPYC), summing to 10 s.", "Together these used 24 vCPU-minutes."]}}